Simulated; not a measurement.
{"formula": "Sr2IrIn6", "space_group": "P-3m1", "property": "orbital make-up of the electronic states", "method": {"name": "r²SCAN, with Löwdin's projections of the states", "program": "our DFT code", "known_error": "In our tests on 61 crystals, our DFT code and VASP agreed within 0.05 eV on a centre and 1 point on a share nine times in ten, but another choice of orbitals often changes a share by 10 to 60% of itself, and typically moves a centre by 0.1 eV, or by 0.3 for an early metal's d and 0.7 for a metal's p."}, "notes": ["Our DFT code projects the states on free atoms' orbitals, made orthogonal by Löwdin's method, and our own script averages over energy, so counts and shares are approximate.", "A shell's centre is the mean energy of the middle 80% of its filled states, over all its element's atoms, and its marks are the means around their 10% and 90% points. Its count includes its share of the bonds, so a formally empty shell has one too.", "Energies are from the Fermi level, and states are counted down to −12 eV, or −17 for In 5s and In 5p. A shell may have gaps between its marks, so its centre is a mean and needn't be a level. Weight in a distant band can pull a mark far out, and the centre too.", "Densities of states are of both spins, and are converged to about 5%, except beside narrow peaks and in dips. Those at the Fermi level are averaged over about 0.1 eV, so beside a steep edge they take in its tail.", "The rest of the states lies in shells that aren't named, such as most elements' outer s, or in no orbital, as between the atoms. Most metals' empty p shells aren't projected on, so their neighbours' counts and shares take in part of that weight.", "The empty d shell of Sr is projected on for the shares, and not for the counts.", "The d shell of Sr is wide enough to take in part of the neighbours' states, so its weight at the Fermi level can be too high.", "These states are calculated without spin–orbit coupling, which would split In 5p and Ir 5d."], "values": {"filled_shells": {"Ir 5d": {"electrons_per_atom": 8.2, "centre_eV": -2.35, "lower_mark_eV": -3.9, "upper_mark_eV": -1.0}, "In 5s": {"electrons_per_atom": 1.2, "centre_eV": -5.51, "lower_mark_eV": -8.3, "upper_mark_eV": -2.1}, "In 5p": {"electrons_per_atom": 2.2, "centre_eV": -2.79, "lower_mark_eV": -6.8, "upper_mark_eV": -0.5}}, "states_at_the_fermi_level_per_eV_per_atom": 0.43, "mean_states_per_eV_per_atom_in_ranges_from_the_fermi_level": {"−1.5 to 0 eV": 0.49, "−0.3 to 0 eV": 0.35, "0 to 0.3 eV": 0.58, "0 to 1.5 eV": 0.44}, "shares_at_the_fermi_level_percent": {"In 5p": 50, "Sr 4d": 18, "Ir 5d": 17, "In 5s": 11, "the rest": 4}, "states_at_the_fermi_level_per_eV_per_atom_of_its_element": {"Sr 4d": 0.34, "Ir 5d": 0.67, "In 5s": 0.068, "In 5p": 0.32}}, "structure": {"cell": {"a": 6.613, "c": 6.146}, "sites": [["Sr", "2d", "1/3", "2/3", 0.178], ["Ir", "1a", 0, 0, 0], ["In", "6i", 0.1708, 0.8292, 0.6919]], "relaxed_in": "r²SCAN", "starting_structure": "a calculated one from the Alexandria database"}, "ground_state": {"method": "r²SCAN", "program": "our DFT code", "energy_above_hull_meV_per_atom": 98, "magnetic_order": "none"}, "notes_on_the_results": {"notes": ["Within 1.5 eV of the Fermi level the density of states, per eV and atom and averaged over about 0.1 eV, is highest (0.68) at −0.95 eV. Within 1.5 eV of the Fermi level it is lowest (0.25) at +1.05 eV."]}, "run_times": {"this_property": ["Our DFT code, r²SCAN single point with density of states, 2 runs (9 atoms, 6×6×6 k-mesh, 1,584-point k-mesh for the density of states): 20 to 28 s each on 16 vCPUs (AMD EPYC).", "Of these, the runs added for the analysis of the shells (methods run: r²SCAN) used 5.3 vCPU-minutes.", "Of these, the runs added for the analysis of the Fermi level (methods run: r²SCAN) used 7.5 vCPU-minutes.", "A calculation may also rest on runs that weren't added for it."]}}